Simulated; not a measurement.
{"formula": "CrPO4", "space_group": "Imma", "property": "band gap", "method": {"name": "HSE06, without phonons or spin–orbit coupling", "program": "dft", "known_error": "In our tests on 44 magnetic insulators of 3d metals, HSE06 missed the measured gap, mostly an edge of absorption, by 0.7 eV on average, and was usually too wide."}, "notes": ["Whether the gap is direct is judged in the zone of the magnetic cell, which is twice as large as the crystal's primitive cell and folds its bands.", "Excitations within a partly filled d shell can absorb light far below this gap.", "The remaining notes are on the crystal's structure and ground state.", "r²SCAN+U can choose the wrong magnetic order, or give one to a crystal that really has none."], "structure": {"cell": {"a": 10.451, "b": 12.935, "c": 6.316}, "sites": [["Cr", "4a", 0, 0, 0], ["Cr", "8g", 0.25, 0.1343, 0.25], ["P", "4e", 0, 0.25, 0.0823], ["P", "8g", 0.25, 0.5732, 0.25], ["O", "8h", 0, 0.1506, 0.9563], ["O", "8i", 0.1223, 0.25, 0.2271], ["O", "16j", 0.1389, 0.0096, 0.2151], ["O", "16j", 0.224, 0.1362, 0.5557]], "relaxed_in": "r²SCAN+U (U = 1 eV on Cr)", "starting_structure": "a measured one from the Crystallography Open Database"}, "values": {"band_gap_eV": 4.46, "gap_type": "indirect, but nearly direct", "least_direct_gap_eV": 4.48, "sizes_of_the_largest_moments_within_atomic_spheres_μB": {"Cr": 2.46}}, "measured": ["Measured on CrPO4 (Cmcm): ordered moment 2.55 μB (for Cr, 5 K, powder neutron diffraction).", "Measured on CrPO4 (β, CrVO4 type, Cmcm): ordered moment 2.5 μB (for Cr, neutron diffraction)."], "ground_state": {"method": "r²SCAN+U", "program": "dft", "energy_above_hull_meV_per_atom": 0, "band_gap_eV": 2.91, "magnetic_order": "antiferromagnetic"}, "run_times": {"this_property": ["HSE06 single point with band energies (72 atoms, 8 k-points, bands at 6 k-points, spin-polarised): 1.9 min on 32 vCPUs (AMD EPYC)."]}}